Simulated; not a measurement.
{"formula": "C20H18S2", "space_group": "Cmc2_1", "property": "refractive index and optical absorption", "method": {"name": "r²SCAN+rVV10 by independent particles, moved to HSE06's gap, without excitons, local fields, phonons or spin–orbit coupling", "program": "dft", "known_error": "In our tests on three crystals of molecules or rare-gas atoms the refractive index was 6 to 9% too high, partly because their relaxed cells are denser than the measured ones."}, "notes": ["Local fields, which are strong in a molecule or a molecular ion, would lower the index most along its bonds, and can halve the birefringence.", "The onsets rest on HSE06's gap, which is too narrow in such crystals, and leave out excitons, which lower a real edge and so take back much of that error, or reverse it. In our two tests, that gap lay 0.3 and 0.4 eV above the measured edge of absorption.", "The remaining notes are on the crystal's structure and ground state.", "In a crystal of molecules, the gap in r²SCAN+rVV10 was typically 35 to 45% narrower than by G₀W₀ in our tests."], "structure": {"cell": {"a": 31.574, "b": 7.394, "c": 6.751}, "sites": [["C", "4a", 0, 0.1332, 0], ["C", "4a", 0, 0.3296, 0.3521], ["C", "8b", 0.038, 0.281, 0.2634], ["C", "8b", 0.0383, 0.1822, 0.0874], ["C", "8b", 0.0796, 0.1356, 0.9894], ["C", "8b", 0.1368, 0.252, 0.6945], ["C", "8b", 0.1509, 0.3692, 0.5449], ["C", "8b", 0.1646, 0.1228, 0.7716], ["C", "8b", 0.1923, 0.359, 0.4763], ["C", "8b", 0.206, 0.1143, 0.7011], ["C", "8b", 0.2202, 0.2324, 0.5556], ["H", "4a", 0, 0.0578, 0.862], ["H", "4a", 0, 0.4055, 0.4897], ["H", "8b", 0.0678, 0.3209, 0.3307], ["H", "8b", 0.0803, -0.0058, 0.943], ["H", "8b", 0.1063, 0.1622, 0.0883], ["H", "8b", 0.1294, 0.4697, 0.4843], ["H", "8b", 0.1546, 0.0287, 0.8854], ["H", "8b", 0.2024, 0.4513, 0.3606], ["H", "8b", 0.2271, 0.0125, 0.7612], ["H", "8b", 0.2527, 0.2255, 0.5037], ["S", "8b", 0.0842, 0.2813, 0.773]], "relaxed_in": "r²SCAN+rVV10", "starting_structure": "a measured one from the Crystallography Open Database"}, "values": {"refractive_index_at_long_wavelengths": 1.84, "electronic_permittivity": 3.4, "refractive_index_at_589_nm": 1.9, "refractive_index_at_589_nm_by_polarisation": {"along a": 2.08, "along b": 1.76, "along c": 1.85}, "birefringence_at_long_wavelengths": 0.27, "birefringence_at_589_nm": 0.316, "abbe_number": 20, "onset_of_direct_absorption_at_1_per_μm_eV": 4.28, "onset_above_band_gap_eV": 0.11, "onset_of_direct_absorption_at_10_per_μm_eV": 4.38, "direct_absorption_at_589_nm_per_μm": 0, "efficiency_of_an_ideal_solar_cell_0.5_μm_thick_by_direct_absorption_percent": 0.0}, "ground_state": {"method": "r²SCAN+rVV10", "program": "dft", "energy_above_hull_meV_per_atom": 143, "magnetic_order": "none"}, "notes_on_the_results": {"notes": ["Every transition is moved up by 0.77 eV, which makes the least direct gap 4.20 eV, as in HSE06. The band gap in HSE06 is 4.18 eV, and without phonons nothing is absorbed between the two.", "The transition across r²SCAN+rVV10's least direct gap, at Γ, is weak: its Kane energy 2|p|²/m is 0.08 eV, as a mean over polarisations (0.00 along a, 0.23 along b and 0.00 along c). The first transition at that point whose mean Kane energy is 1 eV or more lies 0.46 eV higher.", "Some polarisation reaches 1 per μm at 4.21 eV, and at 4.30 eV all of them do, a spread of 0.09 eV. By axis, it is first reached at 4.30 eV along a, 4.21 eV along b and 4.30 eV along c.", "Up to 11 eV, the mean ε₂, smoothed by 0.1 eV, has peaks of 3.2 at 4.5 eV and 6.0 at 6.0 eV.", "The remaining notes are on the crystal's structure and ground state.", "Its volume ends 5% smaller than in the measured structure from which it began. The calculation leaves out thermal and zero-point expansion."]}, "run_times": {"this_property": ["HSE06 single point with band energies (80 atoms, 9 k-points, bands at 6 k-points): 72 s on 16 vCPUs (Intel Xeon).", "r²SCAN+rVV10 single point with independent-particle optics (80 atoms, 20 k-points, 302 bands, k·p interpolation between the k-points): 58 s on 16 vCPUs (AMD EPYC).", "r²SCAN+rVV10 single point with independent-particle optics (80 atoms, 20 k-points, 1 k-point for the optics, 111 empty bands): 39 s on 16 vCPUs (AMD EPYC).", "Together these used 45 vCPU-minutes."]}}